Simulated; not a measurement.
{"property": "capture of carriers at a defect's level", "host": "wurtzite GaN", "formula": "GaN", "space_group": "P6_3mc", "defect": "Ca on a site of Ga next to Zn on a site of Ga", "symbol": "Ca_Ga–Zn_Ga", "level": "(0/-1)", "series": ["Capture at the levels of Ca_Ga–Zn_Ga in wurtzite GaN", "Capture at the (0/-1) level of Ca_Ga in wurtzite GaN, alone and with a neighbouring defect", "Capture at the (0/-1) level of Zn_Ga in wurtzite GaN, alone and with a neighbouring defect"], "method": "Every value is calculated by DFT, and not measured, in our plane-wave PAW DFT code. Each is under its method's name: the screened hybrid HSE06; DD-r²SCAN, which is r²SCAN with a share of 1/ε∞ = 0.184 of unscreened exact exchange; the middle-range hybrid HISS; or plain r²SCAN, whose gap is too narrow. The cell has 156 sites, on r²SCAN's lattice, with one mean-value k-point and smooth cutoffs centred on 480 eV (HSE06 and HISS) and 510 eV (DD-r²SCAN and r²SCAN). Each charge's start came from a search of many sites, shapes and spins in r²SCAN and HSE06, on an earlier build. HSE06 relaxed those starts. To find two states that a downhill path joins, one charge's structure is then given the other charge and relaxed. Each method relaxed both states at those spins, and followed each along the line through the minima, with closed shells kept unpolarised. Lower electronic states were searched for at both minima's structures, and not at the other points. The points take a looser SCF tolerance than the default, which moved a test's energy by under 0.2 meV. Where the carrier leaves its orbital on the defect, the difference of the two curves is extended as a straight line. Levels have Kumagai and Oba's correction (Phys. Rev. B 89, 195205), and count from that method's own band edges. The ions beyond the cell are added, as a second vibration that a point charge displaces, to the relaxation energies, Huang–Rhys factors, light, barriers and cross-sections. Cross-sections follow Alkauskas, Yan and Van de Walle (Phys. Rev. B 90, 075202), on each method's anharmonic curves. All take HSE06's electron–phonon coupling with the bands within 26 meV of the edge, uncorrected for the cell's charge, and a point charge's Sommerfeld factor at HSE06's harmonic mean mass. That analysis is by our own code. There is no spin–orbit coupling, dispersion term, vibrational entropy or narrowing of the gap by vibrations.", "lab_check": {"result": "This kind missed most of the marks that were set before it was compared with measurements. Only its levels passed. The figures are HSE06's, mostly for Si, Ge and GaN, and no gate oxide or silicon nitride was checked.", "levels": "Passed in HSE06 and DD-r²SCAN, and missed in the other two. 55 of 57 were found, and missed by 0.13 eV on average (10% of the gap), and by up to 0.67. DD-r²SCAN's missed by 0.13, HISS's by 0.18 and r²SCAN's by 0.28. Differences within a host missed by 0.14 eV, which is 90% of their mean size, though those over 0.2 eV had the right sign in 93% of pairs. The only three in oxides (Ga₂O₃ and ZnO) were all about 0.4 eV too shallow (34 to 71% of their depth). HSE06's gaps of GaN and AlN are 8% too narrow, and the other hybrids' 5 to 16% too wide. Oxides' gaps may be further off.", "relaxation_energies": "Missed. 20 were too large by 0.17 eV on average (53% of the measured mean), as an offset and not a factor, and the other hybrids' were larger still. In GaN about 0.07 eV of that comes from how the measured ones are defined. Changes within a host were good to 28%, and those over 0.1 eV had the right sign in 96% of pairs. Ten phonon energies were 37% too low, largely as they leave out the ions beyond the cell.", "light": "Missed. All 16 energies were too low, by 0.45 eV on average (17%; DD-r²SCAN's missed by 12% and HISS's by 11%) and by up to 1.3 in ZnO, though changes over 0.2 eV within a host all had the right sign. Ten widths in GaN were within 11% on average, but their order was unreliable.", "cross_sections": "Missed badly. 30 of 44 got a value. The 16 that release under three times their relaxation energy were off by a median factor of 10, and by up to 10⁵. The other 14 were off by a median factor of about 6,000, and by up to 10¹⁰ or more, nearly all too low, as were all 7 at attractive centres.", "barriers": "Missed. The cross-sections' own had a value for only 11, which missed by 0.02 eV on average, or as much as their size. Of the 16 classical barriers on the curves, 8 were under 0.1 eV, and the rest were 0.12 to 2.3 eV. So a high barrier or a small cross-section here doesn't show that the real capture is slow."}, "known_error": "A random sample, of 69 levels of 25 defects, was repeated in HSE06 in a cell about twice as large, at one k-point. In gaps over 2 eV the levels moved by 0.3% of the gap on average, the relaxation energies by 1.5% of their mean and the barriers by 5% of theirs. In narrower gaps those were 1.3%, 7% and 27%, the last mostly in a few cases. Cross-sections typically moved under twofold, but at worst by over 10⁵ (in Ge). By the later, fuller set of those repeats, about one in nine distances between the minima, and one in seven Huang–Rhys factors, moved by 10% or more. Searching 26 crossings in all coordinates changed their barriers by about 20% of their mean, and lowered 5 by over 0.1 eV. In a small cell, VASP's HSE06 repeated 172 sums of the two relaxation energies to 0.3% of their mean in the wider gaps, and to 0.5% in the narrower. In one more it ended in another electronic state, and was 55% higher. A barrier that rests on an extended curve is rough. Searching 61 defects again, with three times the random moves, found a lower state at 7 of their 183 stable charges (4%).", "definitions": "Q is the mass-weighted distance along the straight line from the higher charge's minimum (x = 0) to the lower's (x = 1). A charge's relaxation energy is its energy at the other's structure above its own minimum. Its phonon energy is from the cell's curvature along Q about that minimum, and its Huang–Rhys factor counts the phonons in its relaxation. A barrier on the curves is the least classical energy at which the two states meet, with the carrier at its band's edge. Tunnelling or a crossing off the line can make a real activation energy far lower, and a repulsive centre's field adds to it. Marcus's is (released − λ)²/4λ, for the mean relaxation energy λ, where the two are within twofold. A capture is inverted if it releases more than the final charge's relaxation energy. Light's energies are vertical ones, between the level and that band's edge. They're given where they lie in the gap and both charges keep the carrier on the defect, and don't show that it glows. A width is at half height, for a Gaussian. It takes one vibration along the line for all those in the cell, and so is narrower than they would give wherever soft and stiff ones both take part. A cross-section is for direct capture by many phonons alone, into one final structure, and is the coefficient over √(3kT/m), with the density-of-states mass. It leaves out capture through excited or hydrogen-like states, other vibrations, Auger capture and light, so a real one can be far larger. The carrier is taken to be in its band, though many oxides trap holes by themselves. A host's atom between the sites, with an empty site beside it, has sometimes just swung aside by about 1 Å, with its bonds whole. A small v is a vacancy.", "notes_with_values_in_HSE06_unless_they_name_another_method": ["Some of these results are doubtful; see the notes after them."], "band_gap_eV": {"HSE06": 3.21, "DD-r²SCAN": 3.69, "HISS": 4.06, "r²SCAN": 2.36}, "level_above_valence_band_eV": {"HSE06": 0.46, "DD-r²SCAN": 0.74, "HISS": 0.82, "r²SCAN": 0.16}, "distance_between_the_minima_u½Å": {"HSE06": 1.95, "DD-r²SCAN": 2.0, "HISS": 2.05, "r²SCAN": 0.38}, "longest_move_of_an_atom_Å": {"HSE06": 0.15, "DD-r²SCAN": 0.15, "HISS": 0.14, "r²SCAN": 0.02}, "part_of_each_relaxation_energy_from_ions_beyond_the_cell_eV": 0.14, "states": [{"charge": 0, "net_spin_μB": 2, "structure_in_HSE06": "One Ca lies on a 4-fold site of Ga, with 4 N at 2.21 to 2.26 Å. One Zn lies on a 4-fold site of Ga, with 4 N at 2.00 to 2.03 Å. Those two atoms are 3.17 Å apart.", "relaxation_is_a_rough_one_from_an_extended_curve_in": "HSE06 and DD-r²SCAN", "relaxation_energy_eV": {"HSE06": 0.47, "DD-r²SCAN": 0.58, "HISS": 0.7, "r²SCAN": 0.16}, "phonon_energy_meV": {"HSE06": 30, "DD-r²SCAN": 31, "HISS": 33, "r²SCAN": 28}, "Huang_Rhys_factor": {"HSE06": 13.0, "DD-r²SCAN": 15.0, "HISS": 18.0, "r²SCAN": 2.1}}, {"charge": -1, "net_spin_μB": 1, "structure_in_HSE06": "One Ca lies on a 4-fold site of Ga, with 4 N at 2.20 to 2.26 Å. One Zn lies on a 4-fold site of Ga, with 4 N at 2.00 to 2.02 Å. Those two atoms are 3.18 Å apart.", "relaxation_energy_eV": {"HSE06": 0.63, "DD-r²SCAN": 0.67, "HISS": 0.76, "r²SCAN": 0.16}, "phonon_energy_meV": {"HSE06": 34, "DD-r²SCAN": 34, "HISS": 36, "r²SCAN": 33}, "Huang_Rhys_factor": {"HSE06": 16.0, "DD-r²SCAN": 17.0, "HISS": 19.0, "r²SCAN": 2.1}}], "electron_capture": {"reaction": "Ca_Ga–Zn_Ga(0) + e⁻ → Ca_Ga–Zn_Ga(-1)", "centre": "neutral", "energy_released_eV": {"HSE06": 2.76, "DD-r²SCAN": 2.95, "HISS": 3.24, "r²SCAN": 2.2}, "barrier_rests_on_an_extended_curve_in": "HSE06, DD-r²SCAN, HISS and r²SCAN", "barrier_on_the_curves_eV": {"r²SCAN": "over 2.5"}, "Marcus's_barrier_eV": {"HSE06": 2.21, "DD-r²SCAN": 2.16, "HISS": 2.17, "r²SCAN": "over 2.5"}, "emitted_light_eV": {"HSE06": 2.13, "DD-r²SCAN": 2.28, "HISS": 2.48, "r²SCAN": 2.04}, "its_width_at_0_K_eV": {"HSE06": 0.4, "DD-r²SCAN": 0.41, "HISS": 0.43, "r²SCAN": 0.28}, "absorbed_light_that_frees_the_carrier_eV": {"HISS": 3.94, "r²SCAN": 2.36}, "doubts_on_the_cross_section": "In HSE06 the capture releases over three times its relaxation energy, where one vibration gives far too little, and other routes usually take over. The coupling along the line is very weak, as it is where symmetry forbids it, so other vibrations, or a band just past the edge, may carry the capture.", "direct_multiphonon_cross_section_at_300_K_cm²": {"HSE06": "under 1e-24", "DD-r²SCAN": "under 1e-24", "HISS": "under 1e-24", "r²SCAN": "under 1e-24"}, "in_HSE06": {"coupling_eV_per_u½Å": 0.0021, "coupling_taken_at": "Ca_Ga–Zn_Ga(0)", "Sommerfeld_factor_at_300_K": 1.0}}, "hole_capture": {"reaction": "Ca_Ga–Zn_Ga(-1) + h⁺ → Ca_Ga–Zn_Ga(0)", "centre": "attractive", "energy_released_eV": {"HSE06": 0.46, "DD-r²SCAN": 0.74, "HISS": 0.82, "r²SCAN": 0.16}, "barrier_rests_on_an_extended_curve_in": "HSE06, DD-r²SCAN and HISS", "barrier_on_the_curves_eV": {"HSE06": 0.0, "DD-r²SCAN": 0.01, "HISS": 0.01, "r²SCAN": 0.0}, "Marcus's_barrier_eV": {"HSE06": 0.0, "DD-r²SCAN": 0.01, "HISS": 0.0, "r²SCAN": 0.0}, "emitted_light_eV": {"HISS": 0.12}, "absorbed_light_that_frees_the_carrier_eV": {"HSE06": 1.08, "DD-r²SCAN": 1.41, "HISS": 1.58, "r²SCAN": 0.32}, "doubts_on_the_cross_section": "A value over 3.2e-14 cm² passes what s-wave scattering allows at 300 K, so it only shows that the capture is very fast.", "direct_multiphonon_cross_section_at_300_K_cm²": {"HSE06": 3.4e-13, "DD-r²SCAN": 2.4e-13, "HISS": 2.7e-13, "r²SCAN": 2.8e-14}, "its_range_among_the_hybrids_in_decades": 0.2, "in_HSE06": {"coupling_eV_per_u½Å": 0.043, "coupling_taken_at": "Ca_Ga–Zn_Ga(0)", "Sommerfeld_factor_at_300_K": 12.0, "coefficient_at_300_K_cm³_per_s": 3.4e-06, "cross_section_cm²": {"150 K": 7.5e-13, "450 K": 2e-13}, "its_activation_energy_near_300_K_eV": -0.03}}, "agreement_between_methods": {"the_level_lies": {"in the gap's lower half": "HSE06, DD-r²SCAN, HISS and r²SCAN"}, "the_lower_barrier_on_the_curves_is": {"the hole's": "HSE06, DD-r²SCAN, HISS and r²SCAN"}, "the_electron's_capture_is": {"inverted": "HSE06, DD-r²SCAN, HISS and r²SCAN"}, "the_hole's_capture_is": {"not inverted": "HSE06", "inverted": "DD-r²SCAN, HISS and r²SCAN"}, "range_of_λ_among_the_hybrids_as_percent_of_its_mean": 28}, "atoms_in_HSE06": {"orbital_that_takes_the_carrier": "By Löwdin's projections at x = 0.5 and one k-point, which can make like atoms differ, it has 60% on N7 (mostly p), 6% on N11 (mostly p) and 6% on N10 (mostly p), and 7% on the half of the atoms that is furthest from the defect.", "bonds_and_near_distances_that_change_most_Å_from_0_to_-1": ["Ga3–N7 1.976 → 1.891", "N7–Ga1 1.976 → 1.898", "N7–Ga2 1.975 → 1.897", "N7–Ca1 2.255 → 2.202", "N9–Ga2 1.933 → 1.970", "Ga1–N8 1.933 → 1.970"], "columns": "atom | place at x = 0, in Å from the defect's middle | move to x = 1, in Å | moments at x = 0 and 1, in μB | Bader charges likewise", "nearest_atoms": ["Ca1 | 0.78 -0.45 -1.31 | 0.07 -0.04 0.05 | 0.13 0.06 | 1.48 1.47", "Zn1 | -0.78 0.45 1.31 | -0.01 0.00 -0.01 | 0.04 0.03 | 1.12 1.11", "N1 | -0.69 0.39 3.30 | -0.01 0.00 0.01 | 0.09 0.08 | -1.63 -1.64", "N2 | -2.35 -0.56 0.59 | -0.01 0.01 -0.01 | 0.00 0.00 | -1.67 -1.68", "N3 | -0.69 2.32 0.59 | -0.01 0.00 -0.01 | 0.00 0.00 | -1.67 -1.68", "N4 | 0.95 -0.55 0.95 | 0.00 0.00 0.05 | 0.65 0.66 | -1.33 -1.32", "N5 | 2.65 0.49 -2.01 | 0.03 0.01 -0.02 | 0.01 0.00 | -1.74 -1.74", "N6 | 0.89 -2.54 -2.01 | 0.00 -0.03 -0.02 | 0.01 0.00 | -1.74 -1.74", "N7 | -1.05 0.60 -2.10 | 0.12 -0.07 0.05 | 0.67 0.01 | -1.32 -1.74", "Ga1 | -0.73 2.38 -1.30 | -0.02 -0.10 -0.04 | 0.02 0.00 | 1.67 1.68", "Ga2 | -2.43 -0.56 -1.31 | 0.08 0.07 -0.04 | 0.02 0.00 | 1.67 1.68", "Ga3 | -0.74 0.43 -4.05 | 0.00 0.00 0.11 | 0.02 0.00 | 1.68 1.68", "N8 | 0.91 3.15 -1.98 | -0.01 0.00 0.00 | 0.00 0.00 | -1.69 -1.69", "N9 | -2.29 -2.37 -1.98 | -0.01 0.01 0.00 | 0.00 0.00 | -1.69 -1.69", "N10 | -2.33 3.20 -1.99 | 0.00 0.02 0.01 | 0.05 0.00 | -1.67 -1.69", "N11 | -3.94 0.42 -1.99 | -0.02 -0.01 0.01 | 0.05 0.00 | -1.66 -1.69"]}, "curves_in_HSE06": {"columns": "x | Q in u½Å | the cell's energy in eV above its own minimum, of Ca_Ga–Zn_Ga(0) | of Ca_Ga–Zn_Ga(-1). Brackets mark a point that the curve leaves out, as one charge's electrons are changing their state there or before it, and a dash one that wasn't obtained.", "points": ["-2.53 | -4.93 | 2.584 | –", "-1.83 | -3.57 | 1.390 | –", "-1.19 | -2.33 | 0.597 | –", "-0.59 | -1.15 | 0.147 | (0.992)", "0.00 | 0.00 | 0.000 | 0.483", "0.25 | 0.49 | 0.026 | 0.277", "0.50 | 0.97 | 0.098 | 0.125", "0.75 | 1.46 | 0.201 | 0.032", "1.00 | 1.95 | (0.257) | 0.000", "1.53 | 2.98 | (0.423) | 0.145", "2.07 | 4.03 | (0.883) | 0.606", "2.62 | 5.10 | (1.673) | 1.403", "3.19 | 6.21 | (2.859) | 2.601"]}, "host_crystal": {"primitive_cell_Å": ["3.1839 0.0000 0.0000", "-1.5920 2.7574 0.0000", "0.0000 0.0000 5.1846"], "supercell_matrix": [[3, -1, 1], [-2, -3, 2], [1, -2, -2]], "nearest_image_Å": 12.6, "means_over_directions_in_r²SCAN": {"optical_permittivity": 5.43, "static_permittivity": 9.95, "mean_longitudinal_optical_phonon_meV": 91}, "masses_of_one_band_and_valley_in_HSE06": {"electron": {"density_of_states": 0.2, "harmonic_mean": 0.2}, "hole": {"density_of_states": 1.4, "harmonic_mean": 0.51}}}, "notes_on_the_results": {"notes_with_values_in_HSE06_unless_they_name_another_method": ["Ca_Ga–Zn_Ga(0) is never the lowest charge (a negative U), by at least 0.04 eV: +1 and -1 are equal at 0.45 eV from the valence band's edge.", "This Ca_Ga–Zn_Ga(-1) lies 0.04 eV above the lowest that was found at that charge. The level between the two charges' lowest states is at 0.42 eV from the valence band's edge.", "In r²SCAN the carrier's orbital reaches across much of the cell, so its values may depend on the cell's size."]}, "run_times": ["HSE06 relaxation and search for lower electronic states in our DFT code, 3 runs (156 atoms): 23 to 32 s each on one H100.", "HSE06 in our DFT code: both charges' relaxations, the points of both curves, and the searches for lower electronic states (156 atoms): 239 s on one H100.", "HSE06 relaxation of the perfect supercell, and band edges in the primitive cell, in our DFT code (156 atoms): 19 s on one H200.", "HSE06 electron–phonon couplings with the band edges in our DFT code (156 atoms): 169 s on one H100.", "DD-r²SCAN in our DFT code: both charges' relaxations, the points of both curves, and the searches for lower electronic states (156 atoms): 259 s on one H100.", "DD-r²SCAN relaxation of the perfect supercell, and band edges in the primitive cell, in our DFT code (156 atoms): 17 s on one H200.", "HISS in our DFT code: both charges' relaxations, the points of both curves, and the searches for lower electronic states (156 atoms): 349 s on one H100.", "HISS relaxation of the perfect supercell, and band edges in the primitive cell, in our DFT code (156 atoms): 28 s on one H200.", "r²SCAN in our DFT code: both charges' relaxations, the points of both curves, and the searches for lower electronic states (156 atoms): 907 s on 32 vCPUs (Intel Xeon 6975P-C).", "r²SCAN relaxation of the perfect supercell, and band edges in the primitive cell, in our DFT code (156 atoms): 12 s on one H200."]}